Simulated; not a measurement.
{"material": "Mg₂Au on AlN(10-10)", "family": "contacts to nitride semiconductors", "design": {"semiconductor": "AlN", "face": "(10-10)", "contact": "Mg2Au"}, "name": "Mg₂Au on AlN(10-10)", "semiconductor": "AlN", "semiconductor_face": "(10-10)", "contact": "Mg2Au", "contact_structure": "relaxed from COD 1510233", "contact_space_group": "Pnma", "spin": "none, so any magnetic order is left out", "terminating_element": null, "segregated_element": null, "method": "Periodic cells of alternating semiconductor and contact, each with two interfaces and its own orientation of the contact, which takes the strain. The learned potential PET-MAD chose each cell's endings and arrangement. Our DFT code then relaxed all but the semiconductor's middle in r²SCAN (PAW, 480 eV). A barrier joins r²SCAN's Fermi level to the bulk's HSE06 band edges through the electrostatic potential in that middle, with spin–orbit coupling in the valence edge. It and the interface energy are means of the cell's two interfaces. The interface energy is against the bulk semiconductor and the strained contact, whose strain energy is the learned potential's, at the chemical potentials given, which are in the middle of any range that is left free, and against the pure element for any added atoms. That with no reservoir has each cell at the potentials that favour it least, of those that the two crystals allow. A relaxation has settled once its forces are under 0.12 eV/Å and the next step promises under 0.03 eV, or once they are under 0.35 eV/Å and two steps have gained under 0.03 eV.", "check_against_measurements": {"summary": "This method failed its comparison with measurements on such contacts. Against published electron barriers of 13 contacts on GaN and AlN, it was 1.16 eV off (root mean square), though studies of n-type and p-type layers differ by more than that among themselves. Within one study, the difference between two contacts was 1.00 eV off, which is worse than the 0.42 eV of predicting none. AlGaN₂, BN, most compounds and interface energies are unchecked. That comparison came before the search was made to favour stoichiometric faces, and a rerun of most of its cases was still worse than predicting none. The calculated gaps of GaN and AlN are 3.15 and 5.61 eV, against a measured 3.43 (Liu et al., MRS Proceedings) and 6.02 (Physical Review B 82, 075208, 2010). So these values are this method's, and aren't known to be a real contact's.", "properties": {}}, "notes": ["with one cell, the barrier is that of the arrangement found, and another search could give a different one", "every interface is clean and at 0 K; the search lets the outer 3 to 4 Å of each crystal mix, which for a reactive metal can take up most or all of the contact, as that may be only 11 Å thick", "the search is short and can miss the lowest arrangement, and the barriers have no image lowering or band bending", "the k-mesh is shifted to leave out the zone's centre, so states at a band's very edge aren't sampled; a negative barrier means that the Fermi level lies in the band, and its size is rough", "VASP supplied the band edges' small steps from the k-mesh to the true extrema, and the spin–orbit shift", "in choosing the cells, any more or less N than a stoichiometric face has was priced at whichever end of the semiconductor's range of chemical potentials favours it least"], "electron_barrier_eV": 2.75, "hole_barrier_eV": 2.86, "hse06_band_gap_eV": 5.61, "interface_energy_J_per_m2": 1.5, "interface_energy_with_no_reservoir_J_per_m2": 1.7, "values_are": "means over the cells", "cells_without_a_result": 0, "barrier_standard_error_eV": 0.27, "barrier_standard_error_is": "from the 0.27 eV by which such a contact's cells usually scatter", "chemical_potentials_against_the_elements_eV": {"Al": -1.63, "N": -1.63, "Mg": -0.39, "Au": -0.78}, "cells": [{"contact_face": "(011)", "contact_strains_percent": [4.7, 2.2], "area_angstrom2": 61.8, "formula": "Al72Au12Mg28N72", "electron_barrier_eV": 2.75, "hole_barrier_eV": 2.86, "interface_energy_J_per_m2": 1.5, "k_mesh": [4, 4, 1], "largest_force_eV_per_angstrom": 0.112, "relaxation_settled": true, "thickest_mixed_layer_angstrom": 0.0, "contact_atoms": 40, "contact_atoms_over_3.6_angstrom_from_the_semiconductors": 24, "structure_from_the_learned_potential": {"lattice_angstrom": [[6.212, 0.0, 0.0], [0.0, 9.947, 0.0], [-1.559, -1.164, 37.441]], "species": ["Mg", "Mg", "Au", "Au", "Mg", "Mg", "Au", "Au", "Mg", "Mg", "Mg", "Mg", "Al", "Al", "Al", "Al", "N", "N", "N", "N", "N", "N", "Al", "Al", "Al", "Al", "N", "N", "Al", "Al", "N", "N", "Al", "Al", "N", "N", "N", "N", "N", "N", "Al", "Al", "Al", "Al", "Al", "N", "Al", "N", "Al", "N", "Al", "N", "Al", "N", "Al", "N", "Al", "N", "Al", "N", "Al", "N", "Al", "N", "Al", "N", "Al", "N", "Al", "N", "Al", "N", "Al", "N", "Al", "N", "Al", "N", "Al", "N", "Al", "N", "Al", "N", "Al", "N", "Al", "N", "Al", "N", "Al", "N", "Al", "N", "Al", "N", "Al", "N", "Al", "N", "Al", "N", "Al", "N", "Al", "N", "Al", "N", "Al", "N", "Al", "N", "Al", "N", "Al", "N", "Al", "N", "Al", "N", "Al", "N", "Al", "N", "Al", "Al", "Al", "Al", "N", "N", "N", "N", "N", "N", "Al", "Al", "N", "N", "Al", "Al", "N", "Al", "N", "Al", "Al", "Al", "N", "N", "N", "N", "N", "N", "Al", "Al", "Al", "Al", "Mg", "Mg", "Mg", "Mg", "Au", "Au", "Mg", "Mg", "Au", "Au", "Mg", "Mg", "Mg", "Mg", "Mg", "Mg", "Mg", "Mg", "Au", "Au", "Au", "Au", "Mg", "Mg", "Mg", "Mg", "Mg", "Mg"], "cartesian_positions_angstrom": [[1.967, 3.215, -15.605], [1.135, 8.188, -15.604], [4.75, 2.711, -15.35], [4.56, 7.687, -15.351], [5.05, 0.206, -14.202], [4.263, 5.18, -14.202], [1.485, 5.329, -13.731], [1.616, 0.356, -13.724], [0.199, 2.794, -13.174], [2.902, 7.767, -13.174], [3.193, 2.497, -13.075], [6.119, 7.472, -13.075], [3.043, 4.953, -11.206], [0.059, 9.926, -11.206], [3.055, 9.934, -11.189], [0.045, 4.96, -11.188], [0.007, 3.108, -11.176], [3.096, 8.081, -11.176], [3.111, 3.098, -11.154], [6.204, 8.071, -11.154], [4.664, 0.607, -10.402], [4.648, 5.581, -10.401], [4.672, 2.511, -10.319], [4.643, 7.485, -10.318], [1.553, 2.508, -10.297], [1.55, 7.482, -10.297], [1.552, 5.591, -10.283], [1.551, 0.617, -10.283], [4.66, 9.954, -8.532], [4.656, 4.98, -8.532], [4.663, 3.084, -8.526], [4.653, 8.057, -8.526], [1.552, 4.978, -8.484], [1.552, 9.952, -8.484], [1.553, 3.088, -8.508], [1.551, 8.061, -8.508], [6.2, 5.574, -7.633], [3.115, 0.6, -7.633], [3.113, 5.573, -7.631], [6.202, 0.6, -7.631], [3.11, 2.501, -7.618], [6.206, 7.474, -7.618], [6.21, 2.5, -7.614], [3.106, 7.474, -7.614], [3.11, 0.013, -5.824], [3.106, 8.062, -5.832], [3.109, 4.985, -5.823], [3.107, 3.087, -5.833], [6.209, 0.012, -5.823], [6.21, 8.061, -5.833], [6.208, 4.986, -5.824], [6.211, 3.088, -5.832], [1.553, 7.475, -4.931], [1.553, 5.576, -4.931], [1.553, 2.501, -4.931], [1.553, 0.602, -4.931], [4.659, 7.475, -4.931], [4.659, 5.576, -4.931], [4.659, 2.501, -4.931], [4.659, 0.602, -4.931], [4.659, 0.014, -3.138], [4.659, 8.062, -3.138], [4.659, 4.988, -3.138], [4.659, 3.089, -3.138], [1.553, 0.014, -3.138], [1.553, 8.062, -3.138], [1.553, 4.988, -3.138], [1.553, 3.089, -3.138], [3.106, 7.475, -2.242], [3.106, 5.576, -2.242], [3.106, 2.501, -2.242], [3.106, 0.602, -2.242], [6.212, 7.475, -2.242], [6.212, 5.576, -2.242], [6.212, 2.501, -2.242], [6.212, 0.602, -2.242], [6.212, 0.014, -0.448], [6.212, 8.062, -0.448], [6.212, 4.988, -0.448], [6.212, 3.089, -0.448], [3.106, 0.014, -0.448], [3.106, 8.062, -0.448], [3.106, 4.988, -0.448], [3.106, 3.089, -0.448], [4.659, 7.475, 0.448], [4.659, 5.576, 0.448], [4.659, 2.501, 0.448], [4.659, 0.602, 0.448], [1.553, 7.475, 0.448], [1.553, 5.576, 0.448], [1.553, 2.501, 0.448], [1.553, 0.602, 0.448], [1.553, 0.014, 2.242], [1.553, 8.062, 2.242], [1.553, 4.988, 2.242], [1.553, 3.089, 2.242], [4.659, 0.014, 2.242], [4.659, 8.062, 2.242], [4.659, 4.988, 2.242], [4.659, 3.089, 2.242], [6.212, 7.475, 3.138], [6.212, 5.576, 3.138], [6.212, 2.501, 3.138], [6.212, 0.602, 3.138], [3.106, 7.475, 3.138], [3.106, 5.576, 3.138], [3.106, 2.501, 3.138], [3.106, 0.602, 3.138], [3.106, 0.014, 4.931], [3.106, 8.062, 4.931], [3.106, 4.988, 4.931], [3.106, 3.089, 4.931], [6.212, 0.014, 4.931], [6.212, 8.062, 4.931], [6.212, 4.988, 4.931], [6.212, 3.089, 4.931], [1.55, 7.474, 5.823], [1.552, 5.575, 5.832], [1.55, 2.5, 5.824], [1.551, 0.602, 5.832], [4.663, 7.474, 5.824], [4.66, 5.576, 5.832], [4.662, 2.5, 5.823], [4.659, 0.602, 5.832], [4.661, 9.961, 7.615], [1.552, 4.988, 7.615], [1.549, 9.964, 7.616], [4.664, 4.99, 7.616], [4.669, 3.09, 7.63], [1.545, 8.063, 7.63], [1.544, 3.087, 7.634], [4.67, 8.061, 7.634], [3.106, 0.604, 8.506], [3.106, 5.578, 8.506], [3.11, 2.495, 8.485], [3.106, 7.468, 8.485], [6.208, 0.598, 8.526], [0.005, 5.572, 8.526], [6.21, 2.494, 8.532], [0.005, 7.468, 8.532], [3.116, 3.111, 10.285], [3.114, 5.0, 10.295], [3.1, 8.085, 10.285], [3.101, 9.974, 10.295], [6.209, 9.971, 10.32], [0.006, 4.997, 10.32], [6.204, 3.096, 10.397], [0.012, 8.07, 10.397], [1.548, 0.636, 11.141], [4.665, 5.61, 11.141], [1.561, 5.574, 11.177], [4.652, 0.602, 11.177], [1.604, 2.49, 11.178], [4.611, 7.464, 11.179], [4.604, 2.462, 11.21], [1.612, 7.435, 11.209], [1.536, 0.388, 13.123], [4.667, 5.359, 13.123], [4.518, 0.158, 13.163], [1.687, 5.134, 13.164], [3.137, 7.74, 13.736], [3.064, 2.766, 13.738], [0.334, 7.782, 14.202], [5.864, 2.808, 14.205], [6.125, 0.332, 15.373], [0.078, 5.306, 15.373], [2.727, 9.85, 15.646], [3.473, 4.881, 15.648], [4.829, 7.754, 16.621], [1.373, 2.778, 16.618], [1.718, 7.002, 17.011], [4.481, 2.026, 17.009], [5.707, 4.949, 18.011], [0.49, 9.924, 18.01], [3.19, 9.4, 18.259], [3.008, 4.426, 18.259], [0.078, 7.453, 19.212], [6.12, 2.477, 19.212], [2.608, 1.954, 19.457], [3.589, 6.927, 19.457], [4.846, -0.076, 20.45], [1.353, 4.897, 20.451], [1.726, 9.094, 20.859], [4.474, 4.118, 20.864]]}, "structure_relaxed_in_r2scan": {"lattice_angstrom": [[6.212, 0.0, 0.0], [0.0, 9.947, 0.0], [-1.556, -1.099, 37.451]], "species": ["Mg", "Mg", "Au", "Au", "Mg", "Mg", "Au", "Au", "Mg", "Mg", "Mg", "Mg", "Al", "Al", "Al", "Al", "N", "N", "N", "N", "N", "N", "Al", "Al", "Al", "Al", "N", "N", "Al", "Al", "N", "N", "Al", "Al", "N", "N", "N", "N", "N", "N", "Al", "Al", "Al", "Al", "Al", "N", "Al", "N", "Al", "N", "Al", "N", "Al", "N", "Al", "N", "Al", "N", "Al", "N", "Al", "N", "Al", "N", "Al", "N", "Al", "N", "Al", "N", "Al", "N", "Al", "N", "Al", "N", "Al", "N", "Al", "N", "Al", "N", "Al", "N", "Al", "N", "Al", "N", "Al", "N", "Al", "N", "Al", "N", "Al", "N", "Al", "N", "Al", "N", "Al", "N", "Al", "N", "Al", "N", "Al", "N", "Al", "N", "Al", "N", "Al", "N", "Al", "N", "Al", "N", "Al", "N", "Al", "N", "Al", "N", "Al", "Al", "Al", "Al", "N", "N", "N", "N", "N", "N", "Al", "Al", "N", "N", "Al", "Al", "N", "Al", "N", "Al", "Al", "Al", "N", "N", "N", "N", "N", "N", "Al", "Al", "Al", "Al", "Mg", "Mg", "Mg", "Mg", "Au", "Au", "Mg", "Mg", "Au", "Au", "Mg", "Mg", "Mg", "Mg", "Mg", "Mg", "Mg", "Mg", "Au", "Au", "Au", "Au", "Mg", "Mg", "Mg", "Mg", "Mg", "Mg"], "cartesian_positions_angstrom": [[1.98, 3.233, -15.651], [1.122, 8.207, -15.651], [4.752, 2.705, -15.366], [4.561, 7.679, -15.366], [5.066, 0.207, -14.227], [4.247, 5.18, -14.227], [1.475, 5.292, -13.721], [1.626, 0.318, -13.719], [0.18, 2.792, -13.185], [2.923, 7.765, -13.185], [3.202, 2.479, -13.085], [6.112, 7.452, -13.085], [3.065, 4.955, -11.198], [0.04, 9.929, -11.198], [3.063, 9.94, -11.194], [0.042, 4.966, -11.194], [0.011, 3.112, -11.182], [3.094, 8.085, -11.182], [3.114, 3.102, -11.164], [6.202, 8.076, -11.164], [4.662, 0.612, -10.373], [4.656, 5.585, -10.373], [4.674, 2.516, -10.327], [4.642, 7.49, -10.327], [1.556, 2.513, -10.309], [1.549, 7.486, -10.309], [1.558, 5.593, -10.284], [1.547, 0.619, -10.284], [4.659, 9.957, -8.535], [4.659, 4.984, -8.535], [4.664, 3.088, -8.522], [4.653, 8.062, -8.522], [1.554, 4.982, -8.495], [1.551, 9.956, -8.495], [1.554, 3.091, -8.507], [1.551, 8.064, -8.507], [6.204, 5.577, -7.629], [3.113, 0.603, -7.629], [3.114, 5.576, -7.627], [6.203, 0.602, -7.627], [3.111, 2.503, -7.623], [6.206, 7.477, -7.623], [6.212, 2.503, -7.62], [3.105, 7.476, -7.62], [3.109, 0.014, -5.828], [3.106, 8.063, -5.829], [3.109, 4.987, -5.827], [3.107, 3.089, -5.83], [6.209, 0.013, -5.827], [6.211, 8.062, -5.83], [6.209, 4.988, -5.828], [6.212, 3.09, -5.829], [1.553, 7.475, -4.931], [1.553, 5.576, -4.931], [1.553, 2.501, -4.931], [1.553, 0.602, -4.931], [4.659, 7.475, -4.931], [4.659, 5.576, -4.931], [4.659, 2.501, -4.931], [4.659, 0.602, -4.931], [4.659, 0.014, -3.138], [4.659, 8.062, -3.138], [4.659, 4.988, -3.138], [4.659, 3.089, -3.138], [1.553, 0.014, -3.138], [1.553, 8.062, -3.138], [1.553, 4.988, -3.138], [1.553, 3.089, -3.138], [3.106, 7.475, -2.242], [3.106, 5.576, -2.242], [3.106, 2.501, -2.242], [3.106, 0.602, -2.242], [6.212, 7.475, -2.242], [6.212, 5.576, -2.242], [6.212, 2.501, -2.242], [6.212, 0.602, -2.242], [6.212, 0.014, -0.448], [6.212, 8.062, -0.448], [6.212, 4.988, -0.448], [6.212, 3.089, -0.448], [3.106, 0.014, -0.448], [3.106, 8.062, -0.448], [3.106, 4.988, -0.448], [3.106, 3.089, -0.448], [4.659, 7.475, 0.448], [4.659, 5.576, 0.448], [4.659, 2.501, 0.448], [4.659, 0.602, 0.448], [1.553, 7.475, 0.448], [1.553, 5.576, 0.448], [1.553, 2.501, 0.448], [1.553, 0.602, 0.448], [1.553, 0.014, 2.242], [1.553, 8.062, 2.242], [1.553, 4.988, 2.242], [1.553, 3.089, 2.242], [4.659, 0.014, 2.242], [4.659, 8.062, 2.242], [4.659, 4.988, 2.242], [4.659, 3.089, 2.242], [6.212, 7.475, 3.138], [6.212, 5.576, 3.138], [6.212, 2.501, 3.138], [6.212, 0.602, 3.138], [3.106, 7.475, 3.138], [3.106, 5.576, 3.138], [3.106, 2.501, 3.138], [3.106, 0.602, 3.138], [3.106, 0.014, 4.931], [3.106, 8.062, 4.931], [3.106, 4.988, 4.931], [3.106, 3.089, 4.931], [6.212, 0.014, 4.931], [6.212, 8.062, 4.931], [6.212, 4.988, 4.931], [6.212, 3.089, 4.931], [1.55, 7.473, 5.826], [1.552, 5.575, 5.829], [1.55, 2.5, 5.828], [1.552, 0.602, 5.829], [4.662, 7.473, 5.828], [4.66, 5.576, 5.83], [4.662, 2.5, 5.826], [4.659, 0.602, 5.829], [4.66, 9.961, 7.62], [1.552, 4.987, 7.62], [1.548, 9.963, 7.621], [4.664, 4.989, 7.621], [4.667, 3.089, 7.626], [1.545, 8.063, 7.626], [1.546, 3.087, 7.63], [4.666, 8.06, 7.63], [3.105, 0.602, 8.504], [3.106, 5.576, 8.504], [3.108, 2.494, 8.495], [3.103, 7.467, 8.495], [6.207, 0.598, 8.521], [0.005, 5.572, 8.521], [6.209, 2.494, 8.533], [0.002, 7.467, 8.533], [3.116, 3.104, 10.285], [3.114, 4.996, 10.305], [3.096, 8.078, 10.285], [3.097, 9.97, 10.305], [6.206, 9.97, 10.326], [0.006, 4.996, 10.326], [6.205, 3.094, 10.371], [0.007, 8.068, 10.371], [1.547, 0.629, 11.147], [4.664, 5.602, 11.147], [1.562, 5.571, 11.182], [4.649, 0.598, 11.182], [1.593, 2.486, 11.18], [4.618, 7.459, 11.18], [4.619, 2.458, 11.202], [1.593, 7.432, 11.203], [1.52, 0.42, 13.142], [4.684, 5.393, 13.142], [4.531, 0.166, 13.174], [1.674, 5.14, 13.174], [3.146, 7.749, 13.721], [3.056, 2.776, 13.722], [0.347, 7.786, 14.228], [5.856, 2.813, 14.228], [6.126, 0.338, 15.394], [0.077, 5.311, 15.394], [2.721, 9.809, 15.696], [3.482, 4.836, 15.696], [4.835, 7.718, 16.661], [1.367, 2.745, 16.66], [1.722, 7.006, 17.013], [4.479, 2.033, 17.012], [5.727, 4.951, 18.033], [0.475, 9.925, 18.033], [3.2, 9.44, 18.296], [3.001, 4.467, 18.296], [0.09, 7.435, 19.193], [6.11, 2.461, 19.193], [2.624, 1.981, 19.444], [3.577, 6.954, 19.445], [4.85, -0.035, 20.459], [1.35, 4.938, 20.46], [1.731, 9.155, 20.832], [4.47, 4.181, 20.833]]}}], "notes_on_the_results": {"notes": ["the search could add or remove atoms at the chemical potentials given, as if from a reservoir, and the interface energy includes what that gained; had the two crystals been their only source, with pure elements left over, the same cells would give 1.70 J/m², or less if those elements reacted in turn"]}, "run_times": ["structure search with the learned potential PET-MAD (184 atoms): 1,063 s on 16 vCPUs (AMD EPYC).", "r²SCAN relaxation in our DFT code (184 atoms): 234 s on 16 vCPUs (Intel Xeon).", "r²SCAN single point in our DFT code (184 atoms): 730 s on 16 vCPUs (Intel Xeon)."]}